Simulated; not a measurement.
{"formula": "Sr2YCu2GaO7", "space_group": "Ima2", "property": "refractive index and optical absorption", "method": {"name": "r²SCAN by independent particles, moved to HSE06's gap, without excitons, local fields, phonons or spin–orbit coupling", "program": "dft", "known_error": "We have no test on magnets, and in our tests on 54 other crystals with direct gaps over 1.2 eV, it missed the refractive index measured below the gap by 3% on average."}, "notes": ["The onsets share the error of HSE06's gap. In our tests on nine magnetic oxides of copper, HSE06's gap was always wider than the measured one, by 1.4 eV on average.", "Coordinates of k are in the reciprocal axes of the conventional cell.", "The remaining notes are on the crystal's structure and ground state.", "r²SCAN can choose the wrong magnetic order, or give one to a crystal that really has none."], "caution": "Some of these results are doubtful; see the notes after them.", "structure": {"cell": {"a": 22.906, "b": 5.462, "c": 5.369}, "sites": [["Sr", "8c", 0.1508, 0.0151, 0], ["Y", "4a", 0, 0, 0.0026], ["Cu", "8c", 0.0712, 0.5007, 0.0028], ["Ga", "4b", 0.25, 0.57, 0.9599], ["O", "4b", 0.25, 0.6168, 0.6095], ["O", "8c", 0.062, 0.2475, 0.2505], ["O", "8c", 0.0643, 0.7484, 0.2546], ["O", "8c", 0.176, 0.0413, 0.524]], "relaxed_in": "r²SCAN", "starting_structure": "a calculated one from the Materials Project"}, "values": {"refractive_index_at_long_wavelengths": 2.11, "electronic_permittivity": 4.43, "refractive_index_at_589_nm": 2.23, "refractive_index_at_589_nm_by_polarisation": {"along a": 1.93, "along b": 2.37, "along c": 2.35}, "birefringence_at_long_wavelengths": 0.313, "birefringence_at_589_nm": 0.437, "abbe_number": 10, "onset_of_direct_absorption_at_1_per_μm_eV": 3.49, "onset_above_band_gap_eV": 0.71, "onset_of_direct_absorption_at_10_per_μm_eV": 3.55, "direct_absorption_at_589_nm_per_μm": 0, "efficiency_of_an_ideal_solar_cell_0.5_μm_thick_by_direct_absorption_percent": 1.0}, "ground_state": {"method": "r²SCAN", "program": "dft", "energy_above_hull_meV_per_atom": 0, "magnetic_order": "antiferromagnetic"}, "notes_on_the_results": {"notes": ["Every transition is moved up by 2.27 eV, which makes the least direct gap 3.49 eV, as in HSE06. The band gap in HSE06 is 2.78 eV, and without phonons nothing is absorbed between the two.", "The transition across r²SCAN's least direct gap, at the zone-boundary point k = (0, 0.5, 0.5), is weak: its Kane energy 2|p|²/m is 0.06 eV, as a mean over polarisations (0.19 along a, 0.00 along b and 0.00 along c). No transition at that point up to 3.0 eV higher has a mean Kane energy of 1 eV. But absorption is strong just above that gap, so the transition across the least direct gap doesn't describe the edge.", "Up to 10 eV, the mean ε₂, smoothed, has a peak of 11 at 3.7 eV.", "Sunlight (AM1.5G) offers 3.3 mA/cm² above the band gap of 2.78 eV, of which a film 500 nm thick on a mirror, with no reflection at its front, absorbs 0.4 by direct transitions. With only the radiative loss of a perfect absorber with that gap, a film's efficiency would be 1.0%. With so indirect a gap a real film also absorbs with a phonon's help, as silicon does, and could be far more efficient. That is as uncertain as the absorption near the edge.", "The shift exceeds the gap that it corrects, so the strength of the absorption near the edge is uncertain. Where that absorption is strong, the index is uncertain too, even at long wavelengths. In a magnet one shift for all transitions is crude, and those within an ion's own shell, which colour many such crystals, are missing.", "The remaining notes are on the crystal's structure and ground state.", "Without a U, the gap in r²SCAN of a compound with moments on an open d shell can be several times too narrow."]}, "run_times": {"this_property": ["HSE06 single point with band energies (26 atoms, 25 k-points, bands at 5 k-points, spin-polarised): 18 min on 16 vCPUs (Intel Xeon).", "r²SCAN single point with independent-particle optics, 2 runs (26 atoms, 147 k-points, spin-polarised): 2.1 min (1 k-point for the optics, 63 empty bands) and 60 min (104 empty bands) on 16 vCPUs (AMD EPYC).", "Together these used 21 vCPU-hours."]}}